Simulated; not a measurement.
{"subject": "A step of wet etching: the Si–O bond of Si(CH₂CH₂CF₃)(CH₃)₂–OSiH₃, attacked in water by HF, with 3 further water molecules", "context": "The cluster is a free molecule that stands for one site of a silylated oxide or low-k film, with no lattice to hold it. The etchant is met in dilute HF. Clusters and etchants are crossed systematically, so this needn't be a workable etch, and one step's rate isn't a film's etch rate.", "cluster_smiles": "C[Si:1](C)(CCC(F)(F)F)[O:2][SiH3]", "etchant_smiles": "[FH:3]", "numbered_atoms": "1 is the centre, 2 leaves it, and 3 or an atom like it attacks. Protons on N, O, S and halogens are free to move, so the names are of the starting forms.", "total_charge": 0, "method": {"search": "A learned potential (OrbMol-v2), with a correction for the solvent that we fitted to DFT, searched at random for the complexes, intermediates and saddles, with protons passing directly or by way of the other molecules. It kept only paths on which the named etchant breaks the named bond, though a water may bind the centre too, and which leave the cluster's other bonds whole. So an attack by another of the molecules, on another bond or on a capping group may be faster. Most of that search ran on a quicker network that we taught to copy the potential, which then refined the lowest. All structures are closed shells, so no path by way of radicals, or of the solid's own electrons and holes, was searched.", "structures_and_vibrations": "B3LYP-D4 in PySCF, in a C-PCM continuum of water with SMD's radii (but at least 2 Å for metals), then converged the lowest candidates, followed each saddle downhill to both its ends by relaxations in short steps, and gave the vibrations, by differences of its forces. Its basis is def2-SVP on H to F, and def2-TZVP on heavier atoms without the main groups' f functions, with diffuse functions on N, chalcogens and halogens. Every structure, vibration and energy here is from DFT or beyond. ", "energies": "Final energies are single points by PySCF, in the def2-TZVPD basis with density fitting, in SMD's continuum of water at 25 °C, with SMD18's radii for Br and I and at least 2 Å for each metal. Elements past Kr have def2's scalar-relativistic core potentials, and there is no other relativity, no spin–orbit coupling and no counterpoise correction. The second continuum is C-PCM, with 1.2 times the van der Waals radii (1.32 Å for H, and at least 2.4 Å for metals) and no surface tensions. The values in a vacuum are on the same structures. There most ions with two or more negative charges don't bind their last electrons, which only the basis holds in. CCSD(T) is a composite estimate of its basis limit in a vacuum, with ωB97M-V's solvation energy added: Hartree–Fock in quadruple zeta, MP2's correlation extrapolated from triple and quadruple zeta (both by PySCF), and Psi4's DLPNO-CCSD(T) less its local MP2 in triple zeta, with its normal cut-offs, but for a tight one on pairs and looser ones on triples. The bases are jun-cc-pV(n+d)Z for H, B to F and Al to Cl, cc-pwCVnZ for the d block, and aug-cc-pwCVnZ less its highest diffuse shell for the heavier p block, with core potentials from Cu on. The d block's outer cores and the heavier p block's d shells are correlated, and other cores are frozen. On 14 small reactions of ours, the local approximation was 0.014 eV (0.6% of their mean size) from canonical CCSD(T) on average, and at most 0.04 eV (3%), and bound every complex a little too weakly.", "charges_and_bond_orders": "Charges, Wiberg's bond orders (both in intrinsic atomic orbitals) and frontier levels are ωB97M-V's in SMD. Atoms are numbered by their lines in that point's own structure, and angles are in degrees.", "free_energies": "A free energy adds to each method's energy the zero-point and thermal terms of a rigid rotor and harmonic oscillator, with Grimme's free-rotor entropy for soft modes, at 1 mol/L. Each state is the lowest arrangement that was found for it, with no symmetry number or entropy of conformers, so values are for one bond. Changes of conformer and of hydrogen bonds, the moves of protons away from an intermediate's centre or within the reactants' and products' complexes, and a metal's uptake of water are all taken to be fast.", "barriers_and_rates": "The barrier is the largest rise in free energy along the path, from the separate reactants, their complex, or any intermediate that is reached before that rise's top. B3LYP-D4, with estimated thermal terms, judges which minima off the path are so reached. But where such a minimum seemed deep enough to raise the barrier, and its way in lay within about 30 kJ/mol of that top, ωB97M-V at 25 °C settles it for all methods. Every method's barrier is along the path that is lowest by ωB97M-V, which needn't be its own lowest. Rates are Eyring's, with no tunnelling or recrossing. The continuum is that of pure water at 25 °C at every temperature, which is a rough stand-in for a hot or concentrated bath, and its own entropy is counted in the energy. Bringing molecules together costs a gas's entropy here, so a barrier from the separate reactants probably grows too fast with temperature, by roughly 15 kJ/mol in 100 K, and these rates give no reliable activation energy."}, "known_errors": "These calculations missed their check against measurements, in every method. On 31 measured rates of molecules in water, ωB97M-V's barriers are 13 kJ/mol (17%) off on average, which is over a hundredfold in rate. It orders 49 of 53 clearly different pairs of molecules' rates rightly, but its differences are about as far off as the measured ones are large. Against 19 etch rates of Si, Ge and their compounds, each taken as one site's barrier, it's 27 kJ/mol (30%) off, and orders only 16 of 21 clear pairs rightly, so it doesn't predict selectivities. Its 22 activation energies are 30 kJ/mol (51%) too low on average. No molecule tested an oxidation, fluoride's attack on Si, or any bond of Si or Ge but Si–O, and nothing tested HfO₂, ZrO₂, a low-k film or any III–V compound but AlN. For Si–O bonds, ωB97M-V's barriers are 13 kJ/mol (19%) too high on average for four methylsiloxanes with H₃O⁺ and OH⁻, but 30 (30%) too low against six etch rates of silica. In our own tests, three new searches in place of the one, with an earlier and less thorough way of following them up, moved 102 barriers by 4 kJ/mol (6%) on average, 13 of them by over 10, and by at most 26. Converging and vibrating the structures again in a triple-zeta basis on every atom moved 21 smaller cases' barriers by 1.2 kJ/mol (1.4%) on average, and by at most 4. The forces leave out the grid's response. Adding it, on a finer grid, moved 34 structures' free energies by 0.3 kJ/mol on average (0.4% of a typical barrier), and by at most 3.", "separate_reactants": {"about": "The zero of every level is the cluster alone at 1 mol/L, and the etchant together with its waters at 1 mol/L, each in the continuum.", "cluster": {"centre": "Si2", "centre's_charge": 1.59, "centre's_neighbours": [{"atoms": "Si2–O10", "group": "O(Si), which leaves", "length_ang": 1.668, "bond_order": 0.71, "charge": -1.0, "hydrogen_bonds_accepted": 0}, {"atoms": "Si2–C1", "group": "CH₃", "length_ang": 1.86, "bond_order": 0.84, "charge": -0.91, "angle_from_the_leaving_atom": 107}, {"atoms": "Si2–C3", "group": "CH₃", "length_ang": 1.861, "bond_order": 0.84, "charge": -0.91, "angle_from_the_leaving_atom": 109}, {"atoms": "Si2–C4", "group": "CH₂(C)", "length_ang": 1.877, "bond_order": 0.78, "charge": -0.72, "angle_from_the_leaving_atom": 108}], "highest_filled_eV": -10.181, "lowest_empty_eV": 0.94}, "etchant_with_its_waters": {"molecules": "HF + 3 H₂O", "highest_filled_eV": -11.694}}, "mechanism": "associative: the centre takes a new group, and the bond breaks afterwards", "lowest_path_found": [{"point": "the reactants' complex", "molecules": "Si₂C₅H₁₃OF₃ + HF + 3 H₂O", "free_energy_at_25_C_kJ_per_mol": {"ωB97M-V": 29.8, "PBE0-D3(BJ)": 27.2, "r²SCAN-D4": 26.8, "LC-ωPBE-D3(BJ)": 29.6, "ωB97M-V in C-PCM": 35.5}, "energy_without_thermal_terms_by_ωB97M-V_kJ_per_mol": -27.3, "centre": "Si2", "centre's_charge": 1.57, "centre's_neighbours": [{"atoms": "Si2–O10", "group": "O(Si), which leaves", "length_ang": 1.687, "bond_order": 0.68, "charge": -0.99, "hydrogen_bonds_accepted": 1}, {"atoms": "Si2–C1", "group": "CH₃", "length_ang": 1.861, "bond_order": 0.85, "charge": -0.91, "angle_from_the_leaving_atom": 108}, {"atoms": "Si2–C3", "group": "CH₃", "length_ang": 1.857, "bond_order": 0.85, "charge": -0.9, "angle_from_the_leaving_atom": 108}, {"atoms": "Si2–C4", "group": "CH₂(C)", "length_ang": 1.873, "bond_order": 0.8, "charge": -0.71, "angle_from_the_leaving_atom": 106}]}, {"point": "saddle 1", "what": "Between the two ends of its descents, Si2–F12 forms, H29 moves from F12 to O15 and H34 moves from O15 to O13.", "unstable_mode_per_cm": "336i", "that_mode_mostly_changes": ["O15–H34", "O13–H34"], "free_energy_at_25_C_kJ_per_mol": {"ωB97M-V": 103.1, "PBE0-D3(BJ)": 109.5, "r²SCAN-D4": 97.8, "LC-ωPBE-D3(BJ)": 108.5, "ωB97M-V in C-PCM": 118.1}, "energy_without_thermal_terms_by_ωB97M-V_kJ_per_mol": 40.4, "note": "By ωB97M-V, with the thermal terms, it lies under a neighbouring minimum, and so is no barrier from that side.", "centre": "Si2", "centre's_charge": 1.53, "centre's_neighbours": [{"atoms": "Si2–O10", "group": "O(Si), which leaves", "length_ang": 1.824, "bond_order": 0.49, "charge": -1.02, "hydrogen_bonds_accepted": 1}, {"atoms": "Si2–C1", "group": "CH₃", "length_ang": 1.878, "bond_order": 0.83, "charge": -0.89, "angle_from_the_leaving_atom": 98}, {"atoms": "Si2–C3", "group": "CH₃", "length_ang": 1.89, "bond_order": 0.84, "charge": -0.87, "angle_from_the_leaving_atom": 92}, {"atoms": "Si2–C4", "group": "CH₂(C)", "length_ang": 1.911, "bond_order": 0.79, "charge": -0.67, "angle_from_the_leaving_atom": 92}, {"atoms": "Si2–F12", "group": "F", "length_ang": 1.996, "bond_order": 0.29, "charge": -0.66, "hydrogen_bonds_accepted": 1, "angle_from_the_leaving_atom": 171}], "other_changing_bonds": [{"atoms": "F12–H29", "length_ang": 1.505, "bond_order": 0.16}, {"atoms": "O13–H34", "length_ang": 1.148, "bond_order": 0.48}, {"atoms": "O15–H34", "length_ang": 1.285, "bond_order": 0.36}]}, {"point": "intermediate 1", "what": "an adduct", "molecules": "Si₂C₅H₁₃OF₄⁻ + H₃O⁺ + 2 H₂O", "free_energy_at_25_C_kJ_per_mol": {"ωB97M-V": 106.1, "PBE0-D3(BJ)": 112.9, "r²SCAN-D4": 102.3, "LC-ωPBE-D3(BJ)": 111.5, "ωB97M-V in C-PCM": 121.3}, "energy_without_thermal_terms_by_ωB97M-V_kJ_per_mol": 39.8, "centre": "Si2", "centre's_charge": 1.54, "centre's_neighbours": [{"atoms": "Si2–O10", "group": "O(Si), which leaves", "length_ang": 1.826, "bond_order": 0.48, "charge": -1.01, "hydrogen_bonds_accepted": 1}, {"atoms": "Si2–C1", "group": "CH₃", "length_ang": 1.879, "bond_order": 0.83, "charge": -0.89, "angle_from_the_leaving_atom": 98}, {"atoms": "Si2–C3", "group": "CH₃", "length_ang": 1.892, "bond_order": 0.83, "charge": -0.87, "angle_from_the_leaving_atom": 91}, {"atoms": "Si2–C4", "group": "CH₂(C)", "length_ang": 1.911, "bond_order": 0.79, "charge": -0.68, "angle_from_the_leaving_atom": 92}, {"atoms": "Si2–F12", "group": "F", "length_ang": 1.97, "bond_order": 0.31, "charge": -0.67, "hydrogen_bonds_accepted": 1, "angle_from_the_leaving_atom": 170}]}, {"point": "saddle 2", "what": "Between the two ends of its descents, Si2–O10 breaks, H32 moves from O14 to O10 and H34 moves from O15 to O14.", "unstable_mode_per_cm": "499i", "that_mode_mostly_changes": ["O14–H34", "O15–H34"], "free_energy_at_25_C_kJ_per_mol": {"ωB97M-V": 102.1, "PBE0-D3(BJ)": 107.6, "r²SCAN-D4": 96.6, "LC-ωPBE-D3(BJ)": 106.4, "ωB97M-V in C-PCM": 116.8}, "energy_without_thermal_terms_by_ωB97M-V_kJ_per_mol": 38.7, "note": "By ωB97M-V, with the thermal terms, it lies under a neighbouring minimum, and so is no barrier from that side.", "centre": "Si2", "centre's_charge": 1.54, "centre's_neighbours": [{"atoms": "Si2–O10", "group": "O(Si), which leaves", "length_ang": 1.874, "bond_order": 0.44, "charge": -1.0, "hydrogen_bonds_accepted": 1}, {"atoms": "Si2–C1", "group": "CH₃", "length_ang": 1.88, "bond_order": 0.83, "charge": -0.89, "angle_from_the_leaving_atom": 96}, {"atoms": "Si2–C3", "group": "CH₃", "length_ang": 1.894, "bond_order": 0.83, "charge": -0.87, "angle_from_the_leaving_atom": 88}, {"atoms": "Si2–C4", "group": "CH₂(C)", "length_ang": 1.913, "bond_order": 0.79, "charge": -0.68, "angle_from_the_leaving_atom": 91}, {"atoms": "Si2–F12", "group": "F", "length_ang": 1.892, "bond_order": 0.35, "charge": -0.67, "hydrogen_bonds_accepted": 1, "angle_from_the_leaving_atom": 171}], "other_changing_bonds": [{"atoms": "O10–H32", "length_ang": 1.565, "bond_order": 0.16}, {"atoms": "O14–H32", "length_ang": 1.023, "bond_order": 0.67}, {"atoms": "O14–H34", "length_ang": 1.253, "bond_order": 0.38}, {"atoms": "O15–H34", "length_ang": 1.173, "bond_order": 0.46}]}, {"point": "the products' complex", "molecules": "SiC₅H₁₀F₄ + SiH₄O + 3 H₂O", "free_energy_at_25_C_kJ_per_mol": {"ωB97M-V": 20.8, "PBE0-D3(BJ)": 23.7, "r²SCAN-D4": 20.9, "LC-ωPBE-D3(BJ)": 27.4, "ωB97M-V in C-PCM": 29.5}, "energy_without_thermal_terms_by_ωB97M-V_kJ_per_mol": -39.2, "centre": "Si2", "centre's_charge": 1.65, "centre's_neighbours": [{"atoms": "Si2–O10", "group": "OH(Si), which leaves", "length_ang": 5.113, "bond_order": 0, "charge": -0.91, "hydrogen_bonds_accepted": 1}, {"atoms": "Si2–C1", "group": "CH₃", "length_ang": 1.854, "bond_order": 0.85, "charge": -0.92}, {"atoms": "Si2–C3", "group": "CH₃", "length_ang": 1.852, "bond_order": 0.86, "charge": -0.91}, {"atoms": "Si2–C4", "group": "CH₂(C)", "length_ang": 1.868, "bond_order": 0.8, "charge": -0.72}, {"atoms": "Si2–F12", "group": "F", "length_ang": 1.661, "bond_order": 0.59, "charge": -0.58, "hydrogen_bonds_accepted": 1}]}], "barrier": {"at_25_C_kJ_per_mol": {"ωB97M-V": 106.1, "PBE0-D3(BJ)": 112.9, "r²SCAN-D4": 102.3, "LC-ωPBE-D3(BJ)": 111.5, "ωB97M-V in C-PCM": 121.3}, "range_over_the_methods_kJ_per_mol": 19.0, "that_range_as_percent_of_ωB97M-V's_barrier": 18, "by_ωB97M-V_it_runs": "from the separate reactants to intermediate 1", "its_parts_by_ωB97M-V_kJ_per_mol": {"energy_in_a_vacuum": 80.1, "the_continuum": -40.2, "zero_point_energy": 10.0, "thermal_enthalpy": -1.0, "minus_T_times_entropy": 57.4}, "the_same_rise_by_the_structures'_B3LYP-D4_kJ_per_mol": 118.5}, "rates": [{"celsius": 25, "barrier_by_ωB97M-V_kJ_per_mol": 106.1, "log10_of_the_rate_per_second_with_1_mol_per_L_of_etchant": {"ωB97M-V": -5.8, "PBE0-D3(BJ)": -7.0, "r²SCAN-D4": -5.1, "LC-ωPBE-D3(BJ)": -6.7, "ωB97M-V in C-PCM": -8.5}, "log10_of_the_dilute_rate_constant_from_the_separate_reactants_by_ωB97M-V_L_per_mol_s": -5.8}, {"celsius": 80, "barrier_by_ωB97M-V_kJ_per_mol": 117.0, "log10_of_the_rate_per_second_with_1_mol_per_L_of_etchant": {"ωB97M-V": -4.4, "PBE0-D3(BJ)": -5.4, "r²SCAN-D4": -3.9, "LC-ωPBE-D3(BJ)": -5.2, "ωB97M-V in C-PCM": -6.7}}], "net_reaction": {"about": "That bond's reaction with the neutral reagent, between separate molecules in the continuum with no explicit water, each at 1 mol/L but for water, which is pure. Against eight measured equilibria, ωB97M-V's net reactions are 28 kJ/mol (109%) too favourable for the four in which HF replaces a borate's OH, and 6 (47%) off on average for the rest. Against the NBS tables (Wagman et al., J. Phys. Chem. Ref. Data 11, Suppl. 2, 1982), ωB97M-V in SMD hydrates a lone HF 14 kJ/mol (43%) too weakly, and a water 4 kJ/mol (16%) too strongly, which by itself makes the side with HF too high.", "smiles": "C[Si](C)(CCC(F)(F)F)O[SiH3] + F >> C[Si](C)(F)CCC(F)(F)F + O[SiH3]", "free_energy_at_25_C_kJ_per_mol": {"ωB97M-V": -33.1, "PBE0-D3(BJ)": -30.4, "r²SCAN-D4": -35.8, "LC-ωPBE-D3(BJ)": -29.3, "CCSD(T)": -30.6, "ωB97M-V in C-PCM": -29.6}, "energy_without_thermal_terms_by_ωB97M-V_kJ_per_mol": -28.2}, "other_saddles_or_held_points": {"about": "These are the structures' own B3LYP-D4 energies, with no thermal terms, above the reactants' complex. None is on the paths above.", "list": [{"between": ["the products' complex", "an adduct"], "is_a_saddle": true, "energy_kJ_per_mol": 103.9, "changing_bonds_ang": ["Si–O 2.02", "Si–F 1.79"]}, {"between": ["an adduct", "a side reaction's product"], "is_a_saddle": true, "energy_kJ_per_mol": 110.9, "changing_bonds_ang": ["Si–F 1.93", "Si–F 2.52"]}]}, "starts_in_the_search": 9041, "series": ["Si(CH₃)₂R–OSiH₃, in which what changes is the group R on the centre", "Si(CH₂CH₂CF₃)(CH₃)₂–OSiH₃ with each etchant"], "structures_ang": {"the separate cluster": ["C 1.300 1.861 0.999", "Si 1.043 0.350 -0.054", "C 2.277 0.244 -1.443", "C -0.697 0.297 -0.756", "C -1.802 0.377 0.301", "C -3.194 0.313 -0.276", "F -3.443 -0.852 -0.925", "F -4.148 0.423 0.682", "F -3.440 1.302 -1.170", "O 1.231 -0.974 0.943", "Si 1.096 -2.605 1.020", "H 1.155 2.775 0.399", "H 2.322 1.883 1.412", "H 0.588 1.888 1.839", "H 3.309 0.241 -1.055", "H 2.130 -0.675 -2.035", "H 2.170 1.107 -2.121", "H -0.795 -0.633 -1.342", "H -0.792 1.131 -1.472", "H -1.748 1.317 0.871", "H -1.731 -0.449 1.026", "H 2.011 -3.254 0.046", "H -0.296 -3.029 0.720", "H 1.455 -3.039 2.391"], "the reactants' complex": ["C 2.298 -0.590 2.258", "Si 1.508 -0.267 0.603", "C 2.628 -0.708 -0.811", "C -0.138 -1.149 0.454", "C -1.175 -0.674 1.478", "C -2.464 -1.455 1.450", "F -2.288 -2.772 1.721", "F -3.095 -1.400 0.251", "F -3.353 -0.996 2.365", "O 1.170 1.382 0.490", "Si 1.312 2.724 1.446", "F -2.591 1.683 -1.307", "O -0.164 -0.261 -3.465", "O -2.810 -0.644 -2.798", "O -0.264 1.887 -1.837", "H 1.631 -0.311 3.090", "H 3.240 -0.027 2.365", "H 2.532 -1.663 2.357", "H 3.602 -0.203 -0.709", "H 2.807 -1.796 -0.836", "H 2.184 -0.411 -1.774", "H -0.520 -1.011 -0.570", "H 0.059 -2.228 0.577", "H -1.446 0.379 1.311", "H -0.795 -0.754 2.508", "H 2.740 3.007 1.727", "H 0.593 2.522 2.727", "H 0.711 3.854 0.703", "H -1.574 1.792 -1.506", "H 0.382 -0.979 -3.110", "H -1.097 -0.524 -3.268", "H -2.935 -1.390 -2.192", "H -2.864 0.151 -2.226", "H 0.279 1.723 -1.033", "H -0.103 1.109 -2.440"], "saddle 1": ["C -1.930 -1.406 1.533", "Si -1.065 -0.385 0.215", "C -2.070 0.032 -1.330", "C 0.819 -0.186 0.464", "C 1.596 -1.441 0.866", "C 3.063 -1.181 1.085", "F 3.741 -2.308 1.428", "F 3.684 -0.695 -0.021", "F 3.306 -0.284 2.074", "O -1.385 1.261 0.935", "Si -1.547 1.879 2.431", "F -0.597 -2.024 -0.824", "O 0.923 1.208 -2.907", "O -0.125 2.680 -1.036", "O 0.835 -1.216 -2.738", "H -1.923 -2.482 1.312", "H -1.446 -1.260 2.515", "H -2.979 -1.081 1.637", "H -1.432 0.202 -2.210", "H -2.695 0.926 -1.187", "H -2.727 -0.817 -1.575", "H 1.252 0.231 -0.457", "H 0.961 0.582 1.238", "H 1.532 -2.223 0.097", "H 1.215 -1.873 1.804", "H -0.509 1.369 3.372", "H -1.415 3.359 2.364", "H -2.875 1.561 3.023", "H 0.262 -1.570 -1.973", "H 0.492 1.732 -2.142", "H 0.455 1.459 -3.722", "H 0.587 3.193 -0.622", "H -0.597 2.235 -0.282", "H 0.862 0.067 -2.788", "H 1.735 -1.543 -2.578"], "intermediate 1": ["C 2.615 0.781 -0.983", "Si 1.053 0.587 0.043", "C 1.242 0.800 1.913", "C -0.555 0.521 -0.988", "C -0.745 -0.711 -1.874", "C -1.981 -0.648 -2.731", "F -2.000 0.419 -3.571", "F -3.125 -0.573 -2.003", "F -2.112 -1.747 -3.521", "O 1.101 -1.231 0.213", "Si 2.062 -2.475 -0.189", "F 0.710 2.527 0.037", "O -1.436 2.771 1.429", "O -1.224 -1.578 1.515", "O -2.384 0.583 2.162", "H 2.507 0.256 -1.948", "H 3.480 0.333 -0.464", "H 2.852 1.833 -1.194", "H 1.689 1.771 2.170", "H 0.269 0.740 2.424", "H 1.874 -0.002 2.324", "H -0.552 1.422 -1.618", "H -1.420 0.628 -0.315", "H -0.836 -1.633 -1.284", "H 0.101 -0.849 -2.564", "H 3.398 -2.392 0.466", "H 2.295 -2.561 -1.658", "H 1.418 -3.744 0.246", "H -0.600 2.721 0.871", "H -2.095 3.226 0.882", "H -1.939 1.495 1.823", "H -0.342 -1.516 1.049", "H -1.056 -2.086 2.324", "H -1.854 -0.274 1.880", "H -2.409 0.606 3.135"], "saddle 2": ["C 1.807 0.531 -2.207", "Si 0.264 0.454 -1.135", "C -1.371 0.089 -2.019", "C 0.550 0.888 0.706", "C 1.490 -0.022 1.498", "C 1.717 0.434 2.915", "F 2.564 -0.388 3.589", "F 0.573 0.470 3.647", "F 2.256 1.677 3.005", "O 0.389 -1.375 -0.750", "Si 1.295 -2.635 -1.237", "F -0.123 2.293 -1.353", "O -2.397 2.472 0.009", "O -1.546 -1.708 0.934", "O -3.003 0.214 1.167", "H 1.742 -0.185 -3.044", "H 2.700 0.264 -1.618", "H 1.969 1.532 -2.633", "H -1.201 -0.724 -2.744", "H -2.137 -0.275 -1.317", "H -1.785 0.954 -2.556", "H -0.426 0.938 1.213", "H 0.947 1.914 0.720", "H 2.485 -0.085 1.029", "H 1.103 -1.047 1.573", "H 2.740 -2.444 -0.933", "H 1.179 -2.883 -2.701", "H 0.836 -3.860 -0.528", "H -1.548 2.486 -0.507", "H -2.297 3.157 0.687", "H -3.872 -0.032 0.807", "H -0.775 -1.611 0.268", "H -1.137 -1.878 1.798", "H -2.268 -0.689 1.026", "H -2.720 1.073 0.694"], "the products' complex": ["C -2.517 1.471 -1.007", "Si -2.059 0.946 0.711", "C -3.364 1.300 1.977", "C -1.491 -0.832 0.793", "C -0.535 -1.258 -0.325", "C -0.108 -2.702 -0.233", "F -1.156 -3.563 -0.226", "F 0.606 -2.971 0.888", "F 0.674 -3.067 -1.278", "O 2.987 0.176 0.414", "Si 2.877 -0.366 1.972", "F -0.743 1.867 1.133", "O 1.543 2.194 -0.501", "O 3.038 -0.979 -2.076", "O 1.072 0.811 -2.831", "H -3.360 0.860 -1.372", "H -2.826 2.529 -1.029", "H -1.674 1.339 -1.704", "H -3.619 2.372 1.990", "H -4.279 0.733 1.740", "H -3.031 1.007 2.986", "H -2.404 -1.453 0.768", "H -1.030 -0.993 1.782", "H 0.390 -0.663 -0.321", "H -0.996 -1.136 -1.317", "H 1.469 -0.369 2.439", "H 3.424 -1.742 1.988", "H 3.675 0.488 2.891", "H 1.287 1.768 -1.358", "H 0.730 2.193 0.035", "H 2.457 0.981 0.129", "H 3.889 -0.761 -2.484", "H 3.107 -0.647 -1.149", "H 1.748 0.114 -2.642", "H 0.219 0.353 -2.782"]}, "run_times": ["search by a learned potential (OrbMol-v2) plus a model of solvation (35 atoms): 1,251 s on 32 vCPUs (AMD EPYC).", "convergence of saddles, with the descents to their ends, by B3LYP-D4 in C-PCM water, in PySCF, 5 runs (35 atoms): 904 to 2,425 s each on 16 vCPUs (AMD EPYC).", "relaxation of the lowest candidates by B3LYP-D4 in C-PCM water, in PySCF, 4 runs (35 atoms): 158 to 983 s each on 16 vCPUs (AMD EPYC, Intel Xeon).", "vibrations by B3LYP-D4 in C-PCM water, in PySCF, 6 runs (35 atoms): 851 to 1,731 s each on 32 vCPUs (AMD EPYC).", "def2-TZVPD single points in PySCF, in four functionals in SMD water, and in ωB97M-V also in C-PCM and a vacuum, 6 runs (35 atoms): 821 to 1,383 s each on 8 vCPUs (AMD EPYC, Intel Xeon).", "search by a learned potential (OrbMol-v2) plus a model of solvation, 3 runs (11 to 24 atoms): 43 to 238 s each on 16 vCPUs (AMD EPYC).", "relaxation of the lowest candidates by B3LYP-D4 in C-PCM water, in PySCF, 2 runs (20 to 24 atoms): 211 to 624 s each on 8 vCPUs (AMD EPYC).", "vibrations by B3LYP-D4 in C-PCM water, in PySCF, 2 runs (20 to 24 atoms): 262 to 483 s each on 16 vCPUs (AMD EPYC).", "relaxation of the lowest candidates by B3LYP-D4 in C-PCM water, in PySCF, 3 runs (2 to 11 atoms): 12 to 117 s each on 4 vCPUs (AMD EPYC).", "vibrations by B3LYP-D4 in C-PCM water, in PySCF, 3 runs (2 to 11 atoms): 7 to 113 s each on 4 vCPUs (AMD EPYC).", "search by a learned potential (OrbMol-v2) plus a model of solvation, 2 runs (2 to 6 atoms): 11 to 18 s each on 4 vCPUs (AMD EPYC).", "def2-TZVPD single points in PySCF, in four functionals in SMD water, and in ωB97M-V also in C-PCM and a vacuum, 5 runs (2 to 24 atoms): 11 to 743 s each on 4 vCPUs (AMD EPYC)."]}